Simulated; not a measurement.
{"film": "amorphous In–Zn oxide (In:Zn = 1:3)", "defect": "one added H", "method": "Plane-wave PAW DFT in VASP 6.6.1, with the potentials In_d, Ga_d_GW, Zn, O and H, at 450 eV, in a periodic amorphous cell of about 72 metal atoms, made self-consistent at the one k-point (¼, ¼, ¼). Each run begins with a rough one in PBEsol, which in a charged cell gives a BRMIX warning, as it starts from neutral atoms. Every run is a single point at a structure that r²SCAN relaxed in our DFT code, in a cell that a learned potential had quenched. A defect's structure is a minimum from a search about one site. It needn't be the lowest there, nor its charge the stable one. The cell has one defect for about 100 O, and a uniform background cancels any charge. Its O are matched to the perfect film's by the least movement, which also names any vacant site, and a distance from the defect is from the nearest of that site and its H. r²SCAN and LAK are meta-GGAs, and HSE06 is a screened hybrid. A quadrupole coupling, as NMR sees it, is C_Q = eQV_zz/h, where V_zz is the largest principal value in size of the electric field gradient at the nucleus, with the atoms at rest and no spin. η is that tensor's asymmetry, from 0 to 1, and near 1 the sign of C_Q means little. Q is 2.85783 for ²H, −25.58 for ¹⁷O, 772 for ¹¹⁵In, 107 for ⁷¹Ga and 122 for ⁶⁷Zn, in mb (Pyykkö, Mol. Phys. 116, 1328, 2018), the last good to 8%. The cores are frozen, so their polarisation is left out. The atoms described are any H, any hydroxyl's O, the nearest metal to any H on metal and, where electrons are trapped, the nearby metal or pair of metals whose spheres gain most s electrons in r²SCAN. Beside an H, those must also match the metals that hold the electrons in our DFT code. If that leaves no O or no metal, the most changed one is added, which is that within 4 Å whose 1s level the defect moves most, up or down. In, Ga and Zn count as bonded to O within 2.65, 2.35 and 2.5 Å, and to H within 2.45, 2.2 and 2.25, and H to O within 1.3.", "film's_making": "The film is modelled by 7 cubic, periodic and stoichiometric cells of 153 atoms, with no surface and no hydrogen of their own. A learned potential cooled each from a melt, at 30 K/ps from 1,900 to 700 K, at no pressure. Most compositions were cooled more slowly, but those like this one then tend to crystallise. 3 more of this film's cells were dropped for beginning to crystallise. r²SCAN relaxed the cells to zero pressure, though a cube keeps a shear stress of about 1 GPa, and aged them: it put a vacancy (neutral, and +2) or a proton at each O, or a hydride beside each metal atom, relaxed, undid that and relaxed again, and kept any form that was over 0.04 eV lower with no O–O or metal–metal bond. A wider search can still find lower ones. A sputtered or ALD film isn't made so, and its structure may differ.", "known_errors": "Against PySCF's r²SCAN with all electrons in 11 small molecules, the gradients at In, Ga and Zn were on average 10 to 12% too small with the usual potentials, and 2 to 4% with semicore ones, which free the next s and p shells. With either they were about 4% too small at O, and 3% too large at H. In four cells of amorphous InGaZnO₄, semicore potentials raised In's by 10%, Ga's by 9% and Zn's by 4%. No value here is corrected for that. In five defects' cells with the usual potentials, a cutoff of 600 eV or four k-points moved an element's in r²SCAN by under 1% on average. No larger cell was tried, and no second code has repeated a film.", "lab_check": "Against seven measured couplings of Zn, Ga and O in crystalline oxides and hydroxides, r²SCAN's median miss was 20%, which misses our bar of 15%, LAK's 20% and HSE06's 18%. r²SCAN's were 20 to 26% too small at three Ga, 43% at the one Zn, and up to 17% too large at three O. With semicore potentials, which we tried afterwards, its median miss was 18%. We found none at In or H, or in a film.", "series": "Quadrupole couplings: added H atoms in amorphous In–Zn oxide (In:Zn = 1:3)", "cell": {"name": "cell 2, site 130", "atoms_with_no_defect": "In18 Zn54 O81", "side_Å": 12.27, "film's_density_g/cm³": 6.03}, "charge": "−1", "hydrogen_is": "a hydroxyl", "atoms_within_4_Å_of_the_defect_or_described_below,_by_their_numbers_in_this_cell,_xyz_in_Å": "H 153: 0.00 0.00 0.00; O 134: -0.22 0.61 0.72; In 16: 0.12 -2.40 0.13; Zn 19: -1.86 1.59 0.37; Zn 71: 1.52 1.57 1.33; Zn 42: -2.04 -1.55 -1.01; O 102: -0.17 1.56 -2.35; Zn 23: -0.11 -0.39 -2.91; O 106: 2.04 2.12 -0.49; In 2: -0.65 -0.17 2.93; O 147: 1.56 0.10 2.69; O 91: 1.74 -0.84 -2.53; O 109: -0.52 -2.28 2.18; Zn 31: 2.34 0.96 -2.07; O 144: 2.22 -2.50 0.55; O 132: -2.25 1.21 2.23; O 85: -2.10 -0.63 -2.69; Zn 30: 2.84 -1.10 1.72; In 13: 0.57 3.46 -1.06; O 87: -3.19 -1.71 0.60; O 130: -1.22 3.46 -0.03; Zn 41: -2.08 1.56 -2.61; Zn 32: 2.42 -2.35 -1.49; O 117: -3.21 1.66 -0.98; O 133: 3.71 0.43 0.68; Zn 69: -3.49 -0.30 1.83", "about_this_form": ["In r²SCAN this form's highest filled level lies over the conduction edge or within 0.3 eV of it, so in a larger cell the band may take its electrons.", "Its H is bonded as at charge +1, and metals nearby trap the two further electrons. Except in Ga-rich films with no In, such forms nearly always lie over their site's form at +1 in HSE06, even with the Fermi level at the conduction edge.", "The film doesn't go back once this defect is undone, so its changes include a lasting rearrangement."], "nuclei": [{"nucleus": "²H of atom 153", "is": "a hydroxyl's H", "neighbours_(and_how_many_O_each_metal_has)": "nearest O at 0.973 and 2.82 Å; its O has Zn at 1.94 Å (4 O), Zn at 2.07 Å (4 O), In at 2.38 Å (6 O)", "C_Q_MHz": {"r²SCAN": 0.274, "LAK": 0.272, "HSE06": 0.275}, "η": {"r²SCAN": 0.03, "LAK": 0.03, "HSE06": 0.03}}, {"nucleus": "¹⁷O of atom 134", "is": "a hydroxyl's O", "neighbours_(and_how_many_O_each_metal_has)": "Zn at 1.94 Å (4 O), Zn at 2.07 Å (4 O), In at 2.38 Å (6 O); H at 0.973 Å", "from_the_defect_Å": 0.97, "in_the_perfect_film": "Zn at 1.98 Å (4 O), Zn at 2.05 Å (4 O), In at 2.09 Å (5 O), Zn at 2.20 Å (5 O)", "moved_from_there_Å": 1.72, "in_the_perfect_film_in_r²SCAN": {"C_Q_MHz": -4.43, "η": 0.24}, "C_Q_MHz": {"r²SCAN": -5.99, "LAK": -6.2, "HSE06": -5.95}, "η": {"r²SCAN": 0.44, "LAK": 0.4, "HSE06": 0.45}}, {"nucleus": "¹¹⁵In of atom 16", "is": "a metal with a share of the trapped electrons", "neighbours": "O at 2.11, 2.14 and 2.15 Å; nearest metal Zn at 2.59 Å", "from_the_defect_Å": 2.41, "in_the_perfect_film": "O at 2.09, 2.09, 2.10, 2.13 and 2.32 Å; nearest metal Zn at 2.94 Å", "moved_from_there_Å": 0.11, "s_electrons_gained_in_r²SCAN": 0.2, "in_the_perfect_film_in_r²SCAN": {"C_Q_MHz": -224, "η": 0.13}, "C_Q_MHz": {"r²SCAN": -348, "LAK": -367, "HSE06": -381}, "η": {"r²SCAN": 0.07, "LAK": 0.06, "HSE06": 0.05}}], "other_atoms_within_4_Å": {"columns": "the atom (and its neighbours), its distance from the defect in Å, C_Q in MHz in the perfect film in r²SCAN, the same here in r²SCAN, LAK and HSE06, and η here in r²SCAN", "rows": ["Zn 19 (4 O) 2.47 16.4 -21.1 -21.4 -22.2 0.88", "Zn 71 (4 O) 2.56 44.8 21.6 22.2 21.9 0.86", "Zn 42 (3 O, was 4 O) 2.76 -27.8 -20.0 -19.6 -20.2 0.94", "O 102 (InZn3) 2.82 1.26 1.28 1.21 1.37 0.56", "Zn 23 (4 O, was 5 O) 2.94 -16.8 -18.8 -19.1 -19.8 0.28", "O 106 (InZn3) 2.98 2.42 3.18 2.97 3.33 0.38", "In 2 (6 O) 3.00 135 172 172 180 0.22", "O 147 (InZn3) 3.11 -2.16 -1.72 -1.62 -1.85 0.57", "O 91 (Zn4) 3.18 -1.79 -2.14 -2.05 -2.18 0.38", "O 109 (In2Zn2) 3.19 2.01 1.76 1.73 1.75 0.53", "Zn 31 (4 O) 3.27 19.3 19.0 19.4 19.3 0.87", "O 144 (InZn3) 3.39 -2.31 -2.02 -1.97 -2.08 0.97", "O 132 (In2Zn2) 3.39 1.64 1.59 1.54 1.68 0.17", "O 85 (InZn3) 3.47 3.33 -3.27 3.05 -3.45 0.99", "Zn 30 (4 O) 3.49 20.7 18.6 19.0 18.9 0.62", "In 13 (5 O) 3.66 -166 134 133 139 0.89", "O 87 (Zn4) 3.67 -1.87 -1.70 -1.62 -1.75 0.19", "O 130 (InZn3) 3.67 -1.63 2.74 2.61 2.83 0.79", "Zn 41 (5 O) 3.68 -10.6 -13.7 -14.0 -14.3 0.38", "Zn 32 (4 O) 3.68 13.8 15.4 15.7 15.7 0.71", "O 117 (Zn4) 3.74 -2.00 -2.30 -2.16 -2.35 0.76", "O 133 (InZn3, was InZn4) 3.79 2.41 1.96 1.98 1.93 0.41", "Zn 69 (4 O) 3.96 27.6 -27.7 -28.0 -29.1 0.74"]}, "run_times": ["r²SCAN ground state, with core levels and field gradients, in VASP, 2 runs (153 to 154 atoms): 330 to 494 s each on 16 vCPUs (Intel Xeon).", "LAK ground state, with core levels and field gradients, in VASP (154 atoms): 582 s on 16 vCPUs (Intel Xeon).", "HSE06 ground state, with core levels and field gradients, in VASP (154 atoms): 2,045 s on 16 vCPUs (AMD EPYC)."]}